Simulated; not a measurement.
{"series": "Selective deposition: a molecule's loss from a layer of BuSH [butanethiol] on each surface, by NH₃ [ammonia]", "what_changes": "the surface", "about": "These values are gathered from the members' own records, and the series may have further members that aren't given here. A pair of members is compared in the methods that have both. The methods disagree on it if two put it in opposite orders, each by more than any stated margin, and it's otherwise too close to tell if one is within that margin. Signs are counted likewise. A percentage is null where the mean size is within the margin. Agreement between methods doesn't show that they're right.", "quantities": [{"quantity": "the energy of the fastest reaction's top, from the reactants, in eV", "methods_and_checks": ["Each member is the first loss from one small, full layer, of a molecule from its better-held half (or of the nearest pairs, for a disulfide). A molecule's going back as it came is left out of the losses by heat. Which sorts were searched depends on what lies near those molecules, such as a proton of the face's, so a difference between members may be their packings' doing. A lower path, or another reaction altogether, may exist. Plane-wave PAW DFT on slabs in the DFT code. Learned potentials proposed the structures, r²SCAN+rVV10 converged them, and any other method is a single point on those. Energies have no zero-point terms. The fastest of the searched reactions is taken for each member, by transition-state theory at 250 °C and 10 Pa, so its sort can change along the series. No rate can exceed the gas's collisions with a site. A star marks what is bound to the surface, and an amorphous face is one small patch, whose sites may not be typical. A product can fall back until its by-product leaves, or until a further step uses it up, which is assumed to take a second. An H atom that splits off an arriving molecule on a metal is assumed not to return. This method's transition states missed our check against measurements: r²SCAN+rVV10 put 18 of 19, mostly of small molecules on silicon and metals, lower against the gas than experiments do, and was off by 0.38 eV on average (76% of their mean size, or 3.7 decades in a rate at 250 °C), and rev-vdW-DF2 by 0.30 eV (59%). A second check judged r²SCAN+rVV10's mean errors by pass marks that we fixed beforehand. Its measurements are mostly of small molecules, and its desorptions mostly of weakly bound ones, near 200 K. The 55 free-energy barriers to desorption from metals were 22% off, mostly too high, which passes, but is no better than guessing one value for all (rev-vdW-DF2 was 30% off, mostly too low, and misses). Without Au and Ag r²SCAN+rVV10's error is 32%, which would miss. The 31 on bare oxides and graphite were 18% off, which passes (rev-vdW-DF2 was 29% off, and misses). The 20 prefactors of desorption were 1.5 decades off, mostly too high, which only just passes, but is no better than guessing one value for all. The 16 free-energy barriers to a first reaction on metals were 26% off, mostly too low, which misses (rev-vdW-DF2 was 26% off, mostly too low, and misses). The 14 free-energy barriers to a layer's decomposition on metals were 51% off, mostly too high, which misses, and is no better than guessing one value for all (rev-vdW-DF2 was 50% off, and misses). The worst was four times too high, in a perfect layer that left its fragments no free site, and 3 more layers gave no value. The 10 chances that a precursor reacts at a collision were 4.2 decades off, too high in 8, which misses, and is no better than guessing one value for all (rev-vdW-DF2 was 4.0 decades off, too high in 8, and misses). About half of those references are our estimates from the dose that saturates a face, whereas the calculation is for its best site. The 12 chances that H₂ or CH₄ reacts at a collision with a metal were 1.6 decades off, too high in 12, which passes (rev-vdW-DF2 was 1.0 decades off, too high in 10, and passes). The 43 full layers' densities were 27% off, which misses. On metals the outcome was right for 42 of 43 molecules that react on heating, and 18 of 27 that leave whole, which misses. Another 5 of its slowest cases hadn't ended. No rate was checked for a precursor of Mo, Ru or Hf, on a native oxide, or for any precursor on a layer. These are calculated steps on ideal slabs, and no forecast of whether or where a film grows, even where the methods agree. A rule that we built on such steps called 22 of 50 published cases of selective deposition rightly (44%), where always saying “no selectivity” gets 25."], "members": [{"member": "bare Cu(111)", "note": "C₄H₉S* + NH₃ → BuSH + NH₂*. A stretch of its way has no located saddle, and a higher one may lie there. In r²SCAN+rVV10 its products lie 0.88 eV above that top, which can matter more to its rate. Its cell is the wider one.", "r²SCAN+rVV10": 1.56, "rev-vdW-DF2": 1.52, "optB88-vdW": 1.49}, {"member": "bare Ru(0001)", "note": "C₄H₉S* + NH₃ → BuSH + NH₂*. A stretch of its way has no located saddle, and a higher one may lie there. In r²SCAN+rVV10 its products lie 0.55 eV above that top, which can matter more to its rate. Its cell is the wider one. The face has rearranged under the bound molecule, in that 1 of its Ru–S bonds parted. The binding includes that, and no barrier to it was searched for. The layer is crowded, in that its weakest molecule gains 1.0 eV less than a lone one in r²SCAN+rVV10. Any one molecule's loss can relieve that, so a fast loss may only thin the layer.", "r²SCAN+rVV10": 1.25, "rev-vdW-DF2": 1.32, "optB88-vdW": 1.31}, {"member": "bare cubic TaN(100), distorted", "note": "C₄H₉S* + NH₃ → BuSH + NH₂*. In r²SCAN+rVV10 its products lie 1.19 eV above that top, which can matter more to its rate. The face has rearranged under the bound molecule, in that 1 of its Ta–S bonds parted. The binding includes that, and no barrier to it was searched for. Our TaN(100) has only three planes, which may be too few. ", "r²SCAN+rVV10": 0.63, "rev-vdW-DF2": 0.9, "optB88-vdW": 0.93}]}, {"quantity": "the fastest reaction's effective free-energy barrier G at 250 °C and 10 Pa, in eV, such that its rate for a site is (kT/h) exp(−G/kT)"}, {"quantity": "the fastest reaction's barrier from the bound molecule, in eV"}]}